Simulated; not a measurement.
{"formula": "Au3ZnGa2", "space_group": "Pmmn", "property": "electric field gradients and quadrupole couplings", "method": {"name": "r²SCAN", "program": "dft", "known_error": "These runs use's own PAW data, which differ from the ground state's."}, "notes": ["The gradients are for atoms at rest. Vzz is the tensor's principal value of largest size. A coupling is the size of eQVzz/h, for the isotope's tabulated quadrupole moment Q (Stone, IAEA, INDC(NDS)-0833, 2021). A site's number counts its element's sites in the structure's order.", "Spin–orbit coupling is left out, which can move the gradients at and beside Au. In our tests it moved some heavy elements' by next to nothing, and Bi's in Bi₂Se₃ by over half."], "caution": "Some of these results are doubtful; see the notes after them.", "values": {"sites": {"Au1": {"Vzz_1e21_V_per_m2": -19.2, "asymmetry": 0.04, "Vzz_axis": "along c (towards a neighbouring Zn)", "isotope": "197Au", "quadrupole_coupling_size_MHz": 254, "highest_NQR_line_MHz": 127}, "Au2": {"Vzz_1e21_V_per_m2": -15.0, "asymmetry": 0.04, "Vzz_axis": "along c (towards a neighbouring Ga)", "isotope": "197Au", "quadrupole_coupling_size_MHz": 198, "highest_NQR_line_MHz": 99.1}, "Zn": {"Vzz_1e21_V_per_m2": -5.57, "asymmetry": 0.03, "isotope": "67Zn", "quadrupole_coupling_size_MHz": 16.4, "highest_NQR_line_MHz": 4.93}, "Ga": {"Vzz_1e21_V_per_m2": -8.24, "asymmetry": 0.03, "isotope": "69Ga", "quadrupole_coupling_size_MHz": 34.1, "highest_NQR_line_MHz": 17.0}}}, "structure": {"origin_choice": 2, "cell": {"a": 3.597, "b": 10.701, "c": 5.271}, "sites": [["Au", "2a", 0.25, 0.25, 0.1573], ["Au", "4e", 0.25, 0.5836, 0.1647], ["Zn", "2a", 0.25, 0.25, 0.6515], ["Ga", "4e", 0.25, 0.5873, 0.6553]], "relaxed_in": "r²SCAN", "starting_structure": "a calculated one from the Alexandria database"}, "ground_state": {"method": "r²SCAN", "program": "dft", "energy_above_hull_meV_per_atom": 20, "magnetic_order": "none"}, "notes_on_the_results": {"notes": ["By Löwdin's projections in the DFT code, Au1's d orbitals hold 9.64 electrons, and dxy + dx²−y² − (dxz + dyz)/2 − dz² is −0.02, with z along the axis of Vzz; Au2's d orbitals hold 9.65 electrons, and dxy + dx²−y² − (dxz + dyz)/2 − dz² is +0.06, with z along the axis of Vzz. These counts move charge from anions to cations, so they compare only between sites with like neighbours, and to about 0.03 electron. A positive imbalance makes Vzz more positive, but uneven p orbitals, which aren't counted, often outweigh it.", "The gradient at Au1 and Au2 is less sure than the known error says. Those of linear gold(I) were 11 to 38% too small, and those of square-planar gold(III) up to 1.9 mm/s off, most of all where the measured one is near zero.", "At Zn and Ga, a coarser mesh of k-points may change the gradient by up to a quarter, or by 0.04 × 10²¹ V/m² where it is small."]}, "run_times": {"this_property": ["r²SCAN single point with electric field gradients (12 atoms, 900 k-points): 91 s on 4 vCPUs (Intel Xeon).", "r²SCAN single point with electric field gradients on a coarser k-mesh as a check (12 atoms, 420 k-points): 32 s on 4 vCPUs (Intel Xeon).", "r²SCAN single point (12 atoms, 420 k-points): 46 s on 4 vCPUs (AMD EPYC).", "Together these used 11 vCPU-minutes."]}}